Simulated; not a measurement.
{"formula": "LiCaNiF6", "space_group": "P-31c", "property": "magnetic ground state among collinear orders", "method": {"name": "r²SCAN+U (U = 2.4 eV on Ni)", "program": "dft", "known_error": "On oxides and halides with a U in our tests, it told rightly whether a magnet has a net moment or is an antiferromagnet in 158 of 184, missed measured ordered moments by 0.3 μB on average, and gave an order to 10 of 11 that really have none. Its competing phases and elements may have used one too. Put on one zero, their energies agreed within 0.13 meV per atom in nine of ten, but about one magnetic run in fifty ended in another state."}, "notes": ["The moments are spins alone, and a site's is that within a sphere whose radius is about 0.4 of its atom's shortest bond.", "In our tests on five chlorides and bromides, the gap in r²SCAN with a U was up to 1.5 eV too narrow. We have tested no fluoride, whose gap may be several eV too narrow."], "caution": "Some of these results are doubtful; see the notes after them.", "values": {"magnetic_order": "antiferromagnetic", "kind_of_order_is_decided_in_this_method": false, "net_moment_μB_per_formula_unit": 0.0, "site_moments_μB": {"Ni": [2.24, -2.24], "F": [0.11, -0.11]}, "list_of_orders": [{"order": "the ground state's order (spins opposed in none of the Ni–Ni pairs at 5.08 Å and all at 5.68 Å)", "energy_meV_per_magnetic_atom": -0.3}, {"order": "spins opposed in none of the Ni–Ni pairs at 5.08 Å and half at 5.68 Å", "energy_meV_per_magnetic_atom": -0.1}, {"order": "parallel spins", "energy_meV_per_magnetic_atom": 0}, {"order": "spins opposed in 2/3 of the Ni–Ni pairs at 5.08 Å and 1/3 at 5.68 Å", "energy_meV_per_magnetic_atom": 0.1}]}, "structure": {"cell": {"a": 5.077, "c": 9.73}, "sites": [["Li", "2c", "1/3", "2/3", 0.25], ["Ca", "2b", 0, 0, 0], ["Ni", "2d", "2/3", "1/3", 0.25], ["F", "12i", 0.0159, 0.3648, 0.6408]], "relaxed_in": "r²SCAN+U (U = 2.4 eV on Ni)", "starting_structure": "a calculated one from the Materials Project"}, "ground_state": {"method": "r²SCAN+U", "program": "dft", "energy_above_hull_meV_per_atom": 23}, "notes_on_the_results": {"notes": ["A like structure relaxes to a lower minimum, which may have another magnetic order, so the kind of order isn't decided.", "By their coarse meshes of k-points, the list's energies can be several meV off.", "The lowest orders that were compared lie within 1 meV per magnetic atom of each other, so in this method the crystal would order only below about 10 K, if at all, unless other pairs of spins couple more strongly.", "Another structure of this formula, one from the Materials Project in space group Cc, which starts out like the crystal and relaxes to a lower minimum that is 2% smaller in volume, lies 10 meV per atom below the crystal.", "The magnetic order is undecided, since the lowest states are too close to rank with confidence. One of them has a net moment of 3.0 μB per formula unit, and the values are for another. Spins are parallel out to 5.08 Å, and opposed in all of the Ni–Ni pairs at 5.68 Å and in all at 7.62 Å. The spins form alternating (001) layers, 4.9 Å apart.", "This is the lowest state found from seven collinear starts. The list's distances and energies, per Ni, are from rougher runs with fewer k-points, on the structure relaxed from parallel spins. With the full k-points, and relaxed only where that promised a gain, this state lies 0.3 meV per Ni below parallel spins. Relaxing this order promised next to no gain, so its structure is the one to which the parallel start relaxed. The gap depends on the order: in r²SCAN+U and on the same k-points, another state, with a net moment of 3.0 μB per formula unit, has a gap that is 0.05 eV narrower. The list leaves out further states, from +0.1 up.", "The electrons with a U may settle in several states, and this is the lowest that a search found in this cell."]}}